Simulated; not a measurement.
{"formula": "KMnInBr4", "space_group": "P2_1/m", "property": "band gap", "method": {"name": "HSE06, without phonons or spin–orbit coupling", "program": "dft", "known_error": "We have no test on such magnets, and in our tests on 44 magnetic insulators of 3d metals HSE06 missed the measured gap by 0.7 eV on average."}, "notes": ["Whether the gap is direct is judged in the zone of the magnetic cell, which is twice as large as the crystal's primitive cell and folds its bands.", "Excitations within a partly filled d shell can absorb light far below this gap.", "HSE06 with spin–orbit coupling isn't set up here for magnets.", "Spin–orbit coupling, which is left out, may change this gap.", "The remaining notes are on the crystal's structure and ground state.", "r²SCAN+U+rVV10 can choose the wrong magnetic order, or give one to a crystal that really has none."], "values": {"band_gap_eV": 4.0, "gap_type": "indirect", "least_direct_gap_eV": 4.13, "band_gap_with_spin_orbit_eV": null, "sizes_of_the_largest_moments_within_atomic_spheres_μB": {"Mn": 4.39}}, "structure": {"cell": {"a": 7.42, "b": 7.351, "c": 8.907, "beta": 108.17}, "sites": [["K", "2e", 0.2251, 0.25, 0.0557], ["Mn", "2e", 0.7751, 0.25, 0.2026], ["In", "2e", 0.2577, 0.25, 0.5623], ["Br", "2e", 0.5801, 0.25, 0.3847], ["Br", "2e", 0.5879, 0.25, 0.9157], ["Br", "4f", -0.0095, 0.0072, 0.7396]], "relaxed_in": "r²SCAN+U+rVV10 (U = 1.7 eV on Mn)", "starting_structure": "a calculated one from the Alexandria database"}, "ground_state": {"method": "r²SCAN+U+rVV10", "program": "dft", "energy_above_hull_meV_per_atom": 62, "band_gap_eV": 3.51, "magnetic_order": "antiferromagnetic"}, "run_times": {"this_property": ["HSE06 single point with band energies (28 atoms, 9 k-points, bands at 9 k-points, spin-polarised): 2.1 min on 32 vCPUs (Intel Xeon).", "PBEsol+U single point (28 atoms, 3 k-points, spin-polarised): 14 s on 4 vCPUs (Intel Xeon).", "HSE06 single point (28 atoms, 9 k-points, spin-polarised): 31 s on 32 vCPUs (Intel Xeon).", "Together these used 85 vCPU-minutes."]}}